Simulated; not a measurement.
{"step": "H2O* → OH* + H*", "face": "tetragonal MoSi₂(112)", "about": "Part of a network of reactions for the thermal atomic layer deposition of MoSi2 on itself. The slab was cut from the crystal at rev-vdW-DF2's lattice (a = 3.215, c = 7.867 Å), and is 8.3 Å thick, with its lowest 57% of atoms held and Si outermost. In rev-vdW-DF2 it had the lowest surface energy of 19 endings of 9 low-index faces that aren't polar, each in its smallest cell, at chemical potentials midway between those of the film's equilibria with its two neighbouring solids. In rev-vdW-DF2's tests of this slab with Cl, CO and an adatom, a finer k-mesh than the energies' moved an energy of adsorption by up to 0.02 eV (1.8%), a wider cell (where the site was the same) by 0.03 eV (2.3%), and more held layers by 0.09 eV (7.4%), where the percentages are of those energies' mean size. Its outer atoms shift off their symmetric places, in patterns that lie within 0.02 eV a cell of one another. The film is taken to be this form of the crystal, though it may grow in another, or be amorphous.", "method": "Plane-wave PAW DFT in our DFT code. rev-vdW-DF2 made the structures and vibrations, from starts that learned potentials proposed, and r²SCAN+rVV10, optB88-vdW and RPBE are single points on those structures. optB88-vdW is close kin to rev-vdW-DF2, so their agreement shows little, and RPBE has no dispersion, so it binds large fragments too weakly. A star marks what is adsorbed. Each fragment is alone in its cell on a clean face, where a film that grows is crowded and rough. Energies are electronic, with no zero-point energy unless they say so. The slab is Mo24Si60, with its lowest 48 atoms held, in a cell of 1.24 nm² by 22.5 Å, with a dipole correction. Its k-mesh is 2×2 shifted for structures and 3×3 for energies, which are extrapolated from a Gaussian smearing of 0.2 eV. Each energy had a search for lower electronic states. rev-vdW-DF2's also tested for a magnet, and the other methods have spin only where it found one. Wavenumbers are with the slab held still, so by the reduced mass the stretch of a bond to one of its atoms is too low, by up to about half where that atom is much the lighter. Reactants and products are each at their lowest found, and apart, from runs that aren't among those timed here. Free molecules and solids were relaxed in rev-vdW-DF2 too, in cells and meshes of their own, and each method has one cutoff for them and the slab. Atoms count as bonded within 1.22 times the sum of their covalent radii plus 0.1 Å, and hollows of different stacking aren't told apart.", "search": "The learned potential PET-MAD began 18 scans and 40 guesses with the bonds half made, and refined the lowest, which it also tried at 24 other places. Another learned potential climbed from 32 copies of the lowest tops. DFT tried 3 of the lowest paths, and a lower one may exist. Moves between sites and conformers are taken to be faster than the step. One calculator jumped between all these structures, which is the likely cause of any warning on its trajectory's energy.", "known_errors": ["Against 15 barriers of small molecules on Ru, Rh, Ir and NiAl, derived from measurements (three are those of functionals that match molecular beams, one of them RPBE), the mean absolute error was 0.41 eV (46% of the mean size) in rev-vdW-DF2, 0.50 (55%) in r²SCAN+rVV10, 0.35 (39%) in optB88-vdW and 0.16 (18%) in RPBE. On average rev-vdW-DF2 put the 7 from the gas 0.56 eV (77%) too low, the 5 splittings on the surface 0.29 eV (31%) too low and the 3 recombinations 0.28 eV (22%) too high. In rev-vdW-DF2, 29 differences between them of over 0.2 eV (0.87 on average) were 58% off, and 86% had the right sign. So rev-vdW-DF2 missed our pass mark (0.2 eV and 25%, with differences under 50% off and 85% right in sign). RPBE met it. Trends between faces are barely tested. No measured case had a halogen, a precursor or a large ligand, or was on Mo or a silicide.", "A random 162 steps were searched again on PET-MAD alone, about three times as hard and from another seed. In rev-vdW-DF2 its top was over 0.1 eV lower (about 14% of a typical barrier) in 24, and that much higher in 11. Only 10 of the lower ones were converged saddles that lead to the products, and those were at most 0.5 eV lower.", "As a test of the program alone, VASP made r²SCAN+rVV10 single points on the same structures for 1099 steps of smaller fragments without spin. Its barriers differed from our DFT code's by a mean 0.004 eV (0.6% of their mean size), and by at most 0.03."], "outcome": "The top is a saddle that was converged on DFT's forces, with a negative curvature along its mode. DFT relaxations from its two sides gave the structures before and after it. Those could stop at 0.05 eV/Å, so either may be a shelf and no true minimum.", "top_above_the_reactants_eV": {"rev-vdW-DF2": 0.4, "r²SCAN+rVV10": 0.43, "optB88-vdW": 0.4, "RPBE": 0.49, "range": "0.09 eV, 21% of their mean size (0.03 eV without RPBE)"}, "top_above_the_free_molecule_eV": {"rev-vdW-DF2": -0.04, "r²SCAN+rVV10": -0.13, "optB88-vdW": -0.02, "RPBE": 0.36, "range": "0.49 eV, 356% of their mean size (0.11 eV without RPBE)", "signs": "differ, but only by RPBE's"}, "reaction_energy_eV": {"rev-vdW-DF2": -1.42, "r²SCAN+rVV10": -1.54, "optB88-vdW": -1.52, "RPBE": -1.43, "range": "0.12 eV, 8% of their mean size (0.12 eV without RPBE)", "signs": "agree"}, "rates": {"about": "By transition-state theory, at kT/h over the highest in free energy of the top and the two sides, with no tunnelling, diffusion or count of equivalent paths. Where two fragments meet, a constant is per site, and is to be multiplied by both coverages. The adsorbate's atoms vibrate harmonically on a rigid slab, with imaginary modes and those under 50 cm⁻¹ raised to that, which understates the entropy of what is loosely bound.", "°C": [200, 300, 400], "forward": {"rev-vdW-DF2_zero_point_change_to_the_top_eV": -0.16, "rev-vdW-DF2_prefactor_over_the_top_at_300_°C_per_s": "6.6e+11", "log10_rate_constant_per_s": {"rev-vdW-DF2": [9.3, 9.7, 10.1], "r²SCAN+rVV10": [9.0, 9.5, 9.8], "optB88-vdW": [9.2, 9.7, 10.0], "RPBE": [8.3, 8.9, 9.3], "range": [1.0, 0.8, 0.8], "range_without_RPBE": [0.3, 0.2, 0.3]}}, "backward": {"rev-vdW-DF2_zero_point_change_to_the_top_eV": -0.06, "rev-vdW-DF2_prefactor_over_the_top_at_300_°C_per_s": "4.2e+12", "log10_rate_constant_per_s": {"rev-vdW-DF2": [-6.1, -2.8, -0.5], "r²SCAN+rVV10": [-7.7, -4.2, -1.6], "optB88-vdW": [-7.2, -3.7, -1.3], "RPBE": [-7.2, -3.7, -1.3], "range": [1.6, 1.4, 1.1], "range_without_RPBE": [1.6, 1.4, 1.1]}}, "from_the_gas": {"about": "Of an ideal gas that is trapped at every collision, and then either leaves or takes this step, on 15 sites a nm².", "collisions_per_site_and_s_at_10_Pa": [19000.0, 17000.0, 16000.0], "log10_chance_per_collision": {"rev-vdW-DF2": [-1.8, -2.0, -2.1], "r²SCAN+rVV10": [-1.0, -1.3, -1.5], "optB88-vdW": [-2.1, -2.2, -2.3], "RPBE": [-6.0, -5.5, -5.1], "range": [5.0, 4.2, 3.6], "range_without_RPBE": [1.1, 0.9, 0.8]}}}, "in_rev-vdW-DF2": {"apart": {"H2O*": "O to 1 Si", "H*": "H to 1 Si", "OH*": "O to 1 Si"}, "along_the_path": {"before": {"eV_against_the_top_on_the_structures_mesh": -0.39, "parting_O1–H2_Å": 0.98, "bonded": "O to 1 Si"}, "top": {"eV_against_the_top_on_the_structures_mesh": 0.0, "parting_O1–H2_Å": 1.27, "bonded": "O to 1 Si; H to 1 Si"}, "after": {"eV_against_the_top_on_the_structures_mesh": -1.23, "parting_O1–H2_Å": 3.07, "bonded": "O to 1 Si; H to 2 Si"}}, "at_the_top": {"bonds_to_the_slab_Å": {"O1–Si(s)": [1.83], "H2–Si(s)": [1.82]}, "own_bonds_Å": {"O1–H3": 0.98}, "bader_charge_e": -0.45, "bader_charges_e": {"O1": -1.25, "H2": 0.23, "H3": 0.57}, "work_function_eV": {"clean": 4.58, "with_it": 4.34}, "largest_move_of_a_slab_atom_Å": 0.36, "wavenumbers_cm-1": "1214i 114 277 433 476 776 952 1135 3577", "structure_Å": "O1 0.00 0.00 1.63; H2 -1.03 0.42 1.01; H3 0.46 0.78 2.01; Si(s) 0.74 -0.44 0.01; Si(s) -2.13 0.56 -0.43"}}, "notes": ["No barrier was sought between the gas and its adsorbed state."], "run_times": ["a search for a fragment's poses with the learned potential PET-MAD (87 atoms): 228 s on 16 vCPUs (AMD EPYC).", "a search for a step's saddles with the learned potential PET-MAD (87 atoms): 532 s on 16 vCPUs (AMD EPYC).", "rev-vdW-DF2 search for a saddle and its ends in our DFT code, with the learned potential PET-MAD choosing the steps (87 atoms): 579 s on 16 vCPUs (AMD EPYC).", "rev-vdW-DF2 relaxation of a slab in our DFT code (84 atoms): 23 s on 16 vCPUs (AMD EPYC).", "rev-vdW-DF2 single point on a slab in our DFT code, with a search for lower electronic states, 3 runs (84 to 87 atoms): 14 to 231 s each on 16 vCPUs (AMD EPYC).", "r²SCAN+rVV10 single point on a slab in our DFT code, with a search for lower electronic states, 2 runs (84 to 87 atoms): 67 to 91 s each on 16 vCPUs (AMD EPYC).", "optB88-vdW single point on a slab in our DFT code, with a search for lower electronic states, 2 runs (84 to 87 atoms): 36 to 38 s each on 16 vCPUs (AMD EPYC).", "RPBE single point on a slab in our DFT code, with a search for lower electronic states, 2 runs (84 to 87 atoms): 15 to 31 s each on 16 vCPUs (AMD EPYC).", "searches for saddles and their ends with a learned potential, and not DFT (87 atoms): 19 s on one shared H100.", "rev-vdW-DF2 force constants of an adsorbate by finite differences in our DFT code (87 atoms): 215 s on 16 vCPUs (AMD EPYC)."]}